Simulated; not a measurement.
{"step": "H2O* → OH* + H*", "covered_by": "(EtCp)*, 3 in the cell, or 1.9 a nm²", "abbreviations": {"EtCp": "ethylcyclopentadienyl, C7H9"}, "face": "Ir(111)", "about": "Part of a network of reactions for the thermal atomic layer deposition of Ir on itself. The slab was cut from the crystal at rev-vdW-DF2's lattice (a = 3.859 Å), and is 11.1 Å thick, with its lowest 67% of atoms held. In rev-vdW-DF2's tests of this slab with Cl, CO and an adatom, a finer k-mesh than the energies' moved an energy of adsorption by up to 0.02 eV (1.0%), a wider cell (where the site was the same) by 0.05 eV (2.3%), and more held layers by 0.06 eV (2.9%), where the percentages are of those energies' mean size.", "method": "Plane-wave PAW DFT in our DFT code. rev-vdW-DF2 made the structures and vibrations, from starts that learned potentials proposed, and r²SCAN+rVV10, optB88-vdW and RPBE are single points on those structures. optB88-vdW is close kin to rev-vdW-DF2, so their agreement shows little. RPBE has no dispersion, so it binds large fragments too weakly, to the slab and to each other. A star marks what is adsorbed. Energies are electronic, with no zero-point energy unless they say so. PET-MAD ran with D3 dispersion. The slab is Ir150, with its lowest 100 atoms held, in a cell of 1.61 nm² by 30 Å, with a dipole correction. Its k-mesh is 2×2 shifted for structures and 3×3 shifted for energies, which are extrapolated from a Gaussian smearing of 0.2 eV. Each energy had a search for lower electronic states. rev-vdW-DF2's also tested for a magnet, and the other methods have spin only where it found one. In a bond or a structure the slab's atoms are marked (s) and the layer's (l), and z is from the slab's highest atom under the layer alone. Atoms count as bonded within 1.22 times the sum of their covalent radii plus 0.1 Å, and hollows of different stacking aren't told apart. Wavenumbers are with the slab held still, so by the reduced mass the stretch of a bond to one of its atoms is too low, by up to about half where that atom is much the lighter. The layer is held still too, so the stretch of a heavy atom's bond to one of its light atoms can be several times too low. The layer's copies are spectators, and whatever the equation names is added to them. Every structure has that same count, which stay whole on the slab but are arranged anew, and its energy is taken against the layer alone, as its own search arranged it, which needn't be the lowest way. What is added can squeeze the spectators into the rest of a small cell, which can cost more than on a wide face at this coverage. Only a metal atom that is added, bare or in a complex, may bond to spectators, and not if one of its ligands is their like. Any other bond to one counts as another species, and so as another step. Whether such a layer would form, or last at a process's temperature, isn't tested here. Each reactant and product is at its lowest found, in a cell of its own with the whole layer.", "the_layer_alone_in_rev-vdW-DF2": {"copies_by_their_bonds": {"C to 1 Ir (×5)": 3}}, "search": "The learned potential PET-MAD began 18 scans and 40 guesses with the bonds half made, tried tops in 64 further arrangements of the spectators, and refined the lowest. DFT tried 3 of its lowest paths, and a lower one may exist. Moves between sites, of the spectators too, are taken to be faster than the step.", "known_errors": ["Against 15 barriers of small molecules on Ru, Rh, Ir and NiAl, derived from measurements (three are those of functionals that match molecular beams, one of them RPBE), the mean absolute error was 0.41 eV (46% of the mean size) in rev-vdW-DF2, 0.50 (55%) in r²SCAN+rVV10, 0.35 (39%) in optB88-vdW and 0.16 (18%) in RPBE. On average rev-vdW-DF2 put the 7 from the gas 0.56 eV (77%) too low, the 5 splittings on the surface 0.29 eV (31%) too low and the 3 recombinations 0.28 eV (22%) too high. In rev-vdW-DF2, 29 differences between them of over 0.2 eV (0.87 on average) were 58% off, and 86% had the right sign. So rev-vdW-DF2 missed our pass mark (0.2 eV and 25%, with differences under 50% off and 85% right in sign). RPBE met it. Trends between faces are barely tested. No measured case had a halogen, a precursor or a large ligand, or was on Mo or a silicide.", "That check is of clean faces. Among spectators only two values were checked, water's binding among O on Ru and CO's barrier to burning among O on Rh (with 0.44 of a layer, against the measured 0.5), and the mean absolute error was 0.18 eV (20% of the mean size) in rev-vdW-DF2, 0.33 (37%) in r²SCAN+rVV10, 0.18 (21%) in optB88-vdW and 0.27 (30%) in RPBE. These are too few for a pass.", "A lower arrangement may exist. A fragment that is no step's reactant has seldom had such a start.", "Of 161 random states and tops on covered faces, a search twice as long from another seed found one lower by over 0.1 eV for 29 (18%), by 1.12 eV at most, and only a higher one for 25. It found one for 1 of the 2 that had none.", "In 14 random cases with no spin in the narrower cells, VASP's r²SCAN+rVV10 gave the saddles' heights over their two ends within 0.008 eV of this program's on average (1.0% of their mean size), and 0.04 eV at worst."], "outcome": "The top is a saddle that was converged on DFT's forces, with a negative curvature along its mode. DFT relaxations from its two sides gave the structures before and after it. Those could stop at 0.05 eV/Å, so either may be a shelf and no true minimum.", "top_above_the_reactants_eV": {"covered": {"rev-vdW-DF2": 0.71, "r²SCAN+rVV10": 0.68, "optB88-vdW": 0.76, "RPBE": 1.0, "range": "0.32 eV, 41% of their mean size (0.08 eV without RPBE)"}, "clean": {"rev-vdW-DF2": 0.79, "r²SCAN+rVV10": 0.86, "optB88-vdW": 0.81, "RPBE": 0.87}}, "top_above_the_free_molecule_eV": {"covered": {"rev-vdW-DF2": 0.22, "r²SCAN+rVV10": 0.11, "optB88-vdW": 0.22, "RPBE": 1.01, "range": "0.90 eV, 231% of their mean size (0.11 eV without RPBE)", "signs": "agree"}, "clean": {"rev-vdW-DF2": 0.26, "r²SCAN+rVV10": 0.16, "optB88-vdW": 0.28, "RPBE": 0.79}}, "top_above_the_products_eV": {"covered": {"rev-vdW-DF2": 0.43, "r²SCAN+rVV10": 0.48, "optB88-vdW": 0.48, "RPBE": 0.86, "range": "0.43 eV, 76% of their mean size (0.05 eV without RPBE)"}, "clean": {"rev-vdW-DF2": 0.56, "r²SCAN+rVV10": 0.68, "optB88-vdW": 0.57, "RPBE": 0.49}}, "reaction_energy_eV": {"covered": {"rev-vdW-DF2": 0.28, "r²SCAN+rVV10": 0.2, "optB88-vdW": 0.28, "RPBE": 0.14, "range": "0.14 eV, 62% of their mean size (0.08 eV without RPBE)", "signs": "agree"}, "clean": {"rev-vdW-DF2": 0.23, "r²SCAN+rVV10": 0.18, "optB88-vdW": 0.23, "RPBE": 0.38}}, "rise_of_the_top_from_the_clean_face_eV": {"rev-vdW-DF2": -0.04, "r²SCAN+rVV10": -0.06, "optB88-vdW": -0.06, "RPBE": 0.22, "range": "0.28 eV, of values near zero (0.02 eV without RPBE)", "signs": "differ, but only by RPBE's"}, "rates": {"about": "By transition-state theory, at kT/h over the highest in free energy of the top and the two sides, with no tunnelling, diffusion or count of equivalent paths. Where two fragments meet, a constant is per site, and is to be multiplied by both coverages. The adsorbate's atoms vibrate harmonically on a rigid slab, with imaginary modes and those under 50 cm⁻¹ raised to that, which understates the entropy of what is loosely bound. They leave out the layer's own vibrations and the entropy of its arrangements.", "°C": [200, 300, 400], "forward": {"rev-vdW-DF2_zero_point_change_to_the_top_eV": -0.13, "rev-vdW-DF2_prefactor_over_the_top_at_300_°C_per_s": "1.6e+11", "log10_rate_constant_per_s": {"rev-vdW-DF2": [5.1, 6.1, 6.8], "r²SCAN+rVV10": [5.5, 6.4, 7.1], "optB88-vdW": [4.6, 5.7, 6.5], "RPBE": [2.0, 3.6, 4.7], "range": [3.5, 2.8, 2.4], "range_without_RPBE": [0.9, 0.7, 0.6]}}, "backward": {"rev-vdW-DF2_zero_point_change_to_the_top_eV": -0.05, "rev-vdW-DF2_prefactor_over_the_top_at_300_°C_per_s": "2.0e+12", "log10_rate_constant_per_s": {"rev-vdW-DF2": [8.3, 9.0, 9.5], "r²SCAN+rVV10": [7.7, 8.5, 9.1], "optB88-vdW": [7.7, 8.5, 9.1], "RPBE": [3.7, 5.2, 6.2], "range": [4.6, 3.8, 3.3], "range_without_RPBE": [0.6, 0.5, 0.4]}}, "from_the_gas": {"about": "Of an ideal gas that is trapped at every collision, and then either leaves or takes this step, on 15 sites a nm². It assumes a free way to where the path begins, which may be a ready hole in the layer, so the real chance may be orders of magnitude lower.", "collisions_per_site_and_s_at_10_Pa": [19000.0, 17000.0, 16000.0], "log10_chance_per_collision_if_the_way_in_is_free": {"rev-vdW-DF2": [-4.5, -4.2, -3.9], "r²SCAN+rVV10": [-3.2, -3.2, -3.1], "optB88-vdW": [-4.5, -4.2, -3.9], "RPBE": [-12.8, -11.1, -9.8], "range": [9.6, 7.9, 6.7], "range_without_RPBE": [1.3, 1.0, 0.8]}}}, "in_rev-vdW-DF2": {"apart": {"H2O*": "no bond to the slab", "H*": "H to 1 Ir", "OH*": "O to 1 Ir"}, "along_the_path": {"before": {"eV_against_the_top_on_the_structures_mesh": -0.69, "parting_O1–H3_Å": 0.98, "bonded": "it lies clear of the slab"}, "top": {"eV_against_the_top_on_the_structures_mesh": 0.0, "parting_O1–H3_Å": 1.41, "bonded": "O to 1 Ir; H to 1 Ir"}, "after": {"eV_against_the_top_on_the_structures_mesh": -0.57, "parting_O1–H3_Å": 2.85, "bonded": "O to 1 Ir; H to 1 Ir"}}, "at_the_top": {"bonds_to_the_slab_Å": {"O1–Ir(s)": [2.16], "H3–Ir(s)": [1.79]}, "own_bonds_Å": {"O1–H2": 0.98}, "bader_charge_e": -0.23, "bader_charges_e": {"O1": -0.98, "H2": 0.52, "H3": 0.23}, "work_function_eV": {"the_layer_alone": 3.85, "with_it": 3.88}, "wavenumbers_cm-1": "1084i 147 248 371 460 761 940 1052 3562", "to_the_nearest_spectators_Å": ["H3–H(l) 2.45", "O1–H(l) 2.68", "O1–H(l) 2.85"], "structure_Å": "O1 0.00 0.00 1.91; H2 0.11 -0.95 2.13; H3 -1.27 0.04 1.30; Ir(s) 0.46 0.02 -0.20; Ir(s) -2.26 0.04 -0.18; H(l) -2.63 -1.65 2.43; H(l) 2.34 1.24 2.28; H(l) -0.89 2.69 2.23"}}, "notes": ["H2O* is bound differently on the clean face (O to 1 Ir), so the two faces' values are of unlike states.", "Some of the clean face's values are from a cell of another width."], "run_times": ["a search for a fragment's layers with the learned potential PET-MAD (262 atoms): 4,219 s on 16 vCPUs (AMD EPYC).", "anneals by molecular dynamics, and relaxations with a learned potential, and not DFT (198 atoms): 129 s on one shared H100.", "relaxations with a learned potential, and not DFT (198 atoms): 2 s on one shared H100.", "rev-vdW-DF2 relaxation of a slab in our DFT code, 4 runs (198 atoms): 288 to 540 s each on 16 vCPUs (AMD EPYC).", "a run of our DFT code that needed more memory, 2 runs (198 atoms): 354 to 375 s each on 16 vCPUs (AMD EPYC).", "rev-vdW-DF2 single point on a slab in our DFT code, with a search for lower electronic states, 3 runs (198 to 201 atoms): 757 to 1,545 s each on 32 vCPUs (AMD EPYC, Intel Xeon).", "a search for a fragment's poses with the learned potential PET-MAD (153 atoms): 241 s on 16 vCPUs (AMD EPYC).", "a search for a step's saddles with the learned potential PET-MAD, 2 runs (153 to 201 atoms): 1,297 to 1,640 s each on 16 vCPUs (AMD EPYC).", "a search for a fragment's poses among spectators with the learned potential PET-MAD (201 atoms): 817 s on 16 vCPUs (AMD EPYC).", "rev-vdW-DF2 search for a saddle and its ends in our DFT code, with the learned potential PET-MAD choosing the steps (201 atoms): 3,080 s on 16 vCPUs (AMD EPYC).", "r²SCAN+rVV10 single point on a slab in our DFT code, with a search for lower electronic states (198 atoms): 1,107 s on 16 vCPUs (AMD EPYC).", "optB88-vdW single point on a slab in our DFT code, with a search for lower electronic states (198 atoms): 340 s on 16 vCPUs (AMD EPYC).", "RPBE single point on a slab in our DFT code, with a search for lower electronic states (198 atoms): 311 s on 16 vCPUs (AMD EPYC).", "rev-vdW-DF2 single point on a slab in our DFT code, with a search for lower electronic states (198 atoms): 130 s on 16 vCPUs (AMD EPYC).", "r²SCAN+rVV10 single point on a slab in our DFT code, with a search for lower electronic states (201 atoms): 405 s on 32 vCPUs (AMD EPYC).", "optB88-vdW single point on a slab in our DFT code, with a search for lower electronic states (201 atoms): 182 s on 32 vCPUs (Intel Xeon).", "RPBE single point on a slab in our DFT code, with a search for lower electronic states (201 atoms): 102 s on 32 vCPUs (AMD EPYC).", "rev-vdW-DF2 force constants of an adsorbate by finite differences in our DFT code (201 atoms): 1,938 s on 16 vCPUs (Intel Xeon)."]}